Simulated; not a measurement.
{"material": "amorphous Al₀.₉Ba₀.₁O₁.₄₅ on monolayer MoSe₂", "family": "amorphous insulators on monolayer channels", "design": {"channel": "MoSe2", "host": "Al", "guest": "Ba", "share": 0.1, "nitrogen": 0}, "what": "one cell of amorphous Al₀.₉Ba₀.₁O₁.₄₅", "formula": "Al44Ba5O71", "method": "Quenched from the melt with the learned potential PET-MAD, which also gave the vibrations, and relaxed with its cell in r²SCAN (our DFT code). The gap with vibrations is from one snapshot, so its difference from the gap at rest is noisy. A gap is at Γ. It passes over one filled level for every 20 anions, and up to as many empty ones that are spread over fewer than ten atoms. Our DFT code is version 0.2.0, and VASP is version 6.6.1, in our patched build r10. PET-MAD gives forces in two ways, as the gradient of its energy and by a quicker direct prediction, which needn't agree with it. This cell was quenched with the gradient, and the glasses in the method's own check against measurements with the direct forces. The optical permittivity is from r²SCAN in VASP.", "check_against_measurements": {"summary": "This method failed its check, against 20 barriers for holes by photoemission on MoS₂ and WS₂ of one or more layers. A change of insulator was 1.31 eV off (root mean square), where 0.5 was allowed and predicting no change gives 1.28. The values were 1.0 eV off, and the worst, one each of TiO₂ and ZnO, 2.5 eV. Three changes of channel on silica were 0.95 eV off, against 0.57. Six conduction edges by internal photoemission were from 0.4 eV too low to 1.4 eV too high. These figures are from before hydrogen was tethered to the anions in the melt. The channel's gap, which the barrier for electrons subtracts, is unchecked, as are the density, the permittivity and the bonds.", "properties": {}}, "caveats": ["By our own rule, a cell is partly crystallised if its cations' strongest Bragg peak is over half a perfect crystal's. Glassy ones have 0.15 to 0.4 of it, and some lie between.", "The hybrid's gaps of these glasses can miss those of real films by about 2 eV either way. Silica's is 9.9 eV against a measured 8.9 (Afanas'ev and Stesmans, 2000)."], "quench_ps": 13.8, "partly_crystallised": false, "density_g_cm3": 3.222, "optical_permittivity_zz": 2.656, "gap_ev": {"r2scan": 4.424, "hse06": 5.495, "dielectric_dependent_pbe0": 7.482, "dielectric_dependent_pbe0_with_vibrations": 7.142}, "cations": {"Al": {"anions_around": 4.409, "median_bond_angstrom": 1.807}, "Ba": {"anions_around": 6.4, "median_bond_angstrom": 2.709}}, "largest_force_left_ev_angstrom": 0.053, "structure_from_learned_potential": {"lattice_angstrom": [[11.662, 0.0, 0.0], [0.0, 11.662, 0.0], [0.0, 0.0, 11.662]], "sites_fractional": [["O", 0.8985, 0.2885, 0.5056], ["Al", 0.2668, 0.6786, 0.2682], ["O", 0.4387, 0.346, 0.9902], ["O", 0.7309, 0.782, 0.9092], ["Al", 0.6962, 0.6013, 0.4992], ["O", 0.5773, 0.7577, 0.1967], ["Al", 0.5733, 0.1464, 0.4622], ["Ba", 0.8437, 0.2043, 0.8962], ["O", 0.634, 0.1614, 0.3221], ["Al", 0.5079, 0.7428, 0.3297], ["O", 0.358, 0.2999, 0.2416], ["O", 0.233, 0.2291, 0.4966], ["O", 0.3227, 0.0083, 0.5138], ["Ba", 0.9748, 0.7219, 0.4126], ["O", 0.4469, 0.2133, 0.4144], ["O", 0.9397, 0.3667, 0.0179], ["O", 0.3435, 0.5731, 0.004], ["O", 0.5669, 0.3961, 0.3168], ["Al", 0.3074, 0.1339, 0.8161], ["Al", 0.2581, 0.5143, 0.5188], ["O", 0.208, 0.7665, 0.3791], ["O", 0.9407, 0.5035, 0.6009], ["O", 0.7659, 0.7368, 0.4977], ["O", 0.2782, 0.8032, 0.1764], ["O", 0.6195, 0.6155, 0.3514], ["Al", 0.7816, 0.2527, 0.6043], ["Al", 0.206, 0.5546, 0.0516], ["O", 0.9272, 0.7373, 0.8575], ["Al", 0.1078, 0.4557, 0.2899], ["Al", 0.2716, 0.884, 0.3064], ["O", 0.7185, 0.9, 0.6647], ["Al", 0.4534, 0.9195, 0.4846], ["O", 0.7937, 0.3369, 0.7243], ["Al", 0.3209, 0.316, 0.3958], ["Al", 0.848, 0.9789, 0.6922], ["O", 0.7358, 0.9705, 0.1947], ["O", 0.3927, 0.4301, 0.4787], ["Al", 0.6303, 0.5757, 0.7523], ["O", 0.192, 0.4345, 0.6364], ["Al", 0.7132, 0.4337, 0.2911], ["O", 0.1351, 0.6573, 0.7452], ["O", 0.8418, 0.9886, 0.8407], ["O", 0.2121, 0.0385, 0.7502], ["Al", 0.8565, 0.8754, 0.1873], ["O", 0.9823, 0.9286, 0.6575], ["Al", 0.9307, 0.2441, 0.2145], ["O", 0.1403, 0.4249, 0.0116], ["Al", 0.107, 0.9287, 0.7369], ["O", 0.5157, 0.501, 0.8164], ["Al", 0.909, 0.4378, 0.469], ["Al", 0.0772, 0.7241, 0.8677], ["O", 0.6988, 0.3468, 0.0152], ["O", 0.4275, 0.8554, 0.6253], ["O", 0.063, 0.3278, 0.2232], ["O", 0.0659, 0.2255, 0.6769], ["Al", 0.4801, 0.7094, 0.5995], ["Al", 0.3241, 0.9624, 0.6612], ["O", 0.1337, 0.6121, 0.5386], ["O", 0.2066, 0.8562, 0.6473], ["O", 0.5104, 0.1994, 0.1272], ["O", 0.5442, 0.577, 0.5393], ["O", 0.3852, 0.1018, 0.9427], ["Al", 0.5102, 0.2563, 0.2748], ["Al", 0.0883, 0.2918, 0.0723], ["O", 0.8168, 0.3452, 0.219], ["O", 0.3408, 0.6392, 0.5932], ["O", 0.9749, 0.9144, 0.2792], ["Al", 0.8173, 0.6534, 0.9188], ["Ba", 0.4904, 0.3362, 0.6685], ["O", 0.0517, 0.0789, 0.4713], ["Al", 0.1954, 0.2843, 0.644], ["Al", 0.6434, 0.8384, 0.7906], ["Al", 0.9457, 0.0164, 0.3808], ["O", 0.983, 0.4925, 0.805], ["O", 0.7687, 0.4784, 0.4261], ["O", 0.7992, 0.9743, 0.4303], ["O", 0.5765, 0.7151, 0.7265], ["Ba", 0.1212, 0.9849, 0.0839], ["O", 0.8521, 0.1197, 0.6338], ["O", 0.8203, 0.7388, 0.2321], ["Al", 0.8664, 0.8667, 0.9181], ["Al", 0.5752, 0.2691, 0.0016], ["O", 0.9879, 0.1704, 0.0935], ["Al", 0.8064, 0.4332, 0.0791], ["Al", 0.7459, 0.0643, 0.3074], ["O", 0.2168, 0.023, 0.3079], ["O", 0.2118, 0.4318, 0.3925], ["O", 0.7512, 0.5505, 0.8386], ["Al", 0.8424, 0.4797, 0.7239], ["O", 0.4235, 0.0702, 0.727], ["O", 0.1069, 0.8699, 0.8746], ["O", 0.2963, 0.2665, 0.7532], ["O", 0.2179, 0.2127, 0.0568], ["O", 0.5616, 0.9307, 0.8733], ["O", 0.553, 0.7908, 0.4745], ["O", 0.5814, 0.0003, 0.4901], ["O", 0.7231, 0.5386, 0.6387], ["Al", 0.3582, 0.2488, 0.0901], ["Al", 0.9828, 0.1735, 0.5711], ["Al", 0.5084, 0.0659, 0.8527], ["Al", 0.4954, 0.5181, 0.3997], ["O", 0.8772, 0.5647, 0.0218], ["O", 0.917, 0.8879, 0.0527], ["O", 0.601, 0.1782, 0.8847], ["O", 0.8824, 0.1359, 0.3092], ["O", 0.6447, 0.2309, 0.5586], ["O", 0.7142, 0.5263, 0.1696], ["O", 0.422, 0.8801, 0.3382], ["Al", 0.6962, 0.8732, 0.5096], ["Al", 0.2102, 0.0851, 0.4446], ["O", 0.9875, 0.5015, 0.3611], ["O", 0.0976, 0.6293, 0.9797], ["Al", 0.6939, 0.6656, 0.2224], ["Al", 0.0737, 0.531, 0.6743], ["Al", 0.2115, 0.7113, 0.6224], ["Al", 0.4315, 0.4837, 0.9349], ["Ba", 0.5269, 0.9397, 0.1038], ["Al", 0.0057, 0.4945, 0.9583], ["O", 0.1831, 0.5662, 0.2044], ["O", 0.4013, 0.6274, 0.3295]]}, "structure_after_r2scan": {"lattice_angstrom": [[11.723, 0.005, 0.147], [0.005, 11.694, -0.186], [0.147, -0.186, 11.321]], "sites_fractional": [["O", 0.8961, 0.2871, 0.5019], ["Al", 0.2629, 0.6743, 0.2891], ["O", 0.445, 0.3482, 0.9891], ["O", 0.7341, 0.7903, 0.9184], ["Al", 0.6942, 0.6048, 0.5006], ["O", 0.5784, 0.7492, 0.1953], ["Al", 0.5726, 0.143, 0.4599], ["Ba", 0.8513, 0.206, 0.8847], ["O", 0.6391, 0.1566, 0.318], ["Al", 0.5061, 0.7373, 0.3325], ["O", 0.3578, 0.2771, 0.2313], ["O", 0.2355, 0.2286, 0.5042], ["O", 0.3209, 0.0096, 0.5205], ["Ba", 0.967, 0.7093, 0.4089], ["O", 0.4482, 0.2073, 0.4103], ["O", 0.9488, 0.3678, 0.0068], ["O", 0.3462, 0.5796, 0.0153], ["O", 0.5669, 0.3905, 0.314], ["Al", 0.2826, 0.1488, 0.856], ["Al", 0.2637, 0.5088, 0.5182], ["O", 0.2192, 0.7735, 0.4152], ["O", 0.941, 0.509, 0.5928], ["O", 0.762, 0.7405, 0.4886], ["O", 0.2608, 0.7925, 0.1947], ["O", 0.6153, 0.6116, 0.3537], ["Al", 0.7765, 0.2565, 0.6036], ["Al", 0.2051, 0.567, 0.0549], ["O", 0.92, 0.7236, 0.8457], ["Al", 0.1124, 0.4474, 0.2877], ["Al", 0.2732, 0.8841, 0.3199], ["O", 0.7167, 0.903, 0.6667], ["Al", 0.4511, 0.9183, 0.4933], ["O", 0.7929, 0.3492, 0.7209], ["Al", 0.3235, 0.3071, 0.3936], ["Al", 0.8447, 0.9826, 0.6884], ["O", 0.7435, 0.962, 0.1956], ["O", 0.3947, 0.4238, 0.4807], ["Al", 0.6283, 0.5809, 0.7553], ["O", 0.1917, 0.4366, 0.6385], ["Al", 0.7139, 0.4241, 0.2876], ["O", 0.1271, 0.6712, 0.719], ["O", 0.8476, 0.9874, 0.8416], ["O", 0.2009, 0.0391, 0.7809], ["Al", 0.8594, 0.8642, 0.1897], ["O", 0.9787, 0.9351, 0.6434], ["Al", 0.9389, 0.2392, 0.2062], ["O", 0.1432, 0.4356, 0.012], ["Al", 0.0959, 0.9359, 0.7348], ["O", 0.5131, 0.5044, 0.8173], ["Al", 0.9047, 0.4341, 0.4636], ["Al", 0.0691, 0.7205, 0.8527], ["O", 0.7103, 0.3465, 0.0043], ["O", 0.421, 0.8595, 0.6368], ["O", 0.0728, 0.319, 0.213], ["O", 0.0599, 0.2309, 0.6855], ["Al", 0.4752, 0.7117, 0.6103], ["Al", 0.3167, 0.9691, 0.6759], ["O", 0.139, 0.6016, 0.516], ["O", 0.2018, 0.8651, 0.649], ["O", 0.5298, 0.2011, 0.1175], ["O", 0.5452, 0.5753, 0.5505], ["O", 0.3914, 0.1079, 0.9646], ["Al", 0.5142, 0.2496, 0.268], ["Al", 0.091, 0.2948, 0.0525], ["O", 0.8229, 0.3383, 0.2131], ["O", 0.338, 0.6434, 0.5881], ["O", 0.9769, 0.9034, 0.2849], ["Al", 0.8119, 0.6574, 0.9279], ["Ba", 0.4814, 0.3236, 0.6825], ["O", 0.0523, 0.0841, 0.4727], ["Al", 0.1914, 0.2881, 0.6551], ["Al", 0.6479, 0.8424, 0.7998], ["Al", 0.9482, 0.0133, 0.3852], ["O", 0.9868, 0.4996, 0.7989], ["O", 0.7652, 0.4759, 0.4254], ["O", 0.7997, 0.9801, 0.4343], ["O", 0.5733, 0.7209, 0.7371], ["Ba", 0.1163, 0.9752, 0.0894], ["O", 0.8483, 0.1265, 0.6391], ["O", 0.8194, 0.7295, 0.231], ["Al", 0.892, 0.8657, 0.9089], ["Al", 0.5848, 0.2757, 0.9926], ["O", 0.9955, 0.1687, 0.0759], ["Al", 0.8146, 0.432, 0.0731], ["Al", 0.7542, 0.0638, 0.3065], ["O", 0.218, 0.0209, 0.3105], ["O", 0.2177, 0.4199, 0.3866], ["O", 0.7425, 0.5522, 0.8497], ["Al", 0.8435, 0.4908, 0.725], ["O", 0.4073, 0.078, 0.7404], ["O", 0.0663, 0.872, 0.8702], ["O", 0.2847, 0.2694, 0.7687], ["O", 0.2216, 0.2169, 0.0073], ["O", 0.5619, 0.9409, 0.8766], ["O", 0.5485, 0.7889, 0.481], ["O", 0.5793, 0.9984, 0.4904], ["O", 0.7329, 0.5595, 0.6423], ["Al", 0.3674, 0.2333, 0.0728], ["Al", 0.9797, 0.1801, 0.5744], ["Al", 0.5033, 0.0724, 0.8536], ["Al", 0.4968, 0.5137, 0.4061], ["O", 0.8827, 0.5662, 0.0231], ["O", 0.9255, 0.8736, 0.0545], ["O", 0.5958, 0.1885, 0.8645], ["O", 0.8926, 0.1289, 0.301], ["O", 0.6418, 0.2303, 0.5586], ["O", 0.7165, 0.5184, 0.1685], ["O", 0.423, 0.8759, 0.3407], ["Al", 0.6926, 0.8756, 0.5094], ["Al", 0.2102, 0.0857, 0.4517], ["O", 0.985, 0.49, 0.3513], ["O", 0.1034, 0.6378, 0.9715], ["Al", 0.6929, 0.658, 0.2228], ["Al", 0.0743, 0.537, 0.6615], ["Al", 0.2096, 0.7259, 0.5822], ["Al", 0.4323, 0.487, 0.9423], ["Ba", 0.5459, 0.9372, 0.106], ["Al", 0.0113, 0.5005, 0.9542], ["O", 0.1783, 0.5695, 0.214], ["O", 0.399, 0.6226, 0.3368]]}, "run_times": ["r²SCAN and HSE06 on the channel in our DFT code, 2 runs (3 to 12 atoms): 10 to 58 s each on 16 vCPUs (AMD EPYC).", "melt and quench of the film with PET-MAD, 16 runs (154 atoms): 941 to 3,355 s each on 4 vCPUs (AMD EPYC, Intel Xeon).", "relaxation of the sheet on the film with PET-MAD and D3, 16 runs (190 atoms): 416 to 954 s each on 4 vCPUs (AMD EPYC, Intel Xeon).", "r²SCAN+rVV10 relaxation of the stack in our DFT code, 16 runs (190 atoms): 68 to 245 s each on 16 vCPUs (AMD EPYC, Intel Xeon).", "melt, quench and vibrations of the glass with PET-MAD, on its energy's gradient, 6 runs (120 atoms): 2,258 to 3,999 s each on 4 vCPUs (AMD EPYC, Intel Xeon).", "r²SCAN relaxation of the glass in our DFT code, 6 runs (120 atoms): 71 to 182 s each on 16 vCPUs (AMD EPYC, Intel Xeon).", "levels of the glass in our DFT code, once with HSE06 and twice with dielectric-dependent PBE0, 6 runs (120 atoms): 143 to 210 s each on 16 vCPUs (AMD EPYC)."]}